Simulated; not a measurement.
{"formula": "Tl2SmErSe4", "space_group": "P2/m", "property": "Bader charges", "method": {"name": "r²SCAN+rVV10, with Bader's analysis of the density", "program": "our DFT code", "known_error": "In our tests on ten compounds of lanthanides with 4f in the core, our DFT code's charge on the lanthanide was 0.03 to 0.08 e higher than VASP's, and no other element's differed by more."}, "notes": ["A Bader charge is not an oxidation state: in a salt it's usually smaller, and in an alloy it also counts how the atoms share the space.", "Our own script averages the atoms' charges, and gives any maximum of the density on a bond between two like atoms of a non-metal or metalloid to those atoms.", "The values leave out spin–orbit coupling.", "The remaining notes are on the crystal's structure and ground state.", "Sm and Er are calculated as trivalent, with their 4f electrons held in the core, so those moments and levels are left out. Their PAW files are pslibrary's, regenerated with an added f projector that was set by agreement with VASP.", "Sm's empty 4f level may really lie below the conduction band, and narrow the gap.", "The gap in r²SCAN+rVV10 is typically 20 to 30% too narrow, by our tests.", "The ground state's values with spin–orbit coupling are our DFT code's without it, plus the changes that VASP finds in r²SCAN, since our DFT code can't add it with our PAW files that hold 4f electrons in the core."], "values": {"mean_charges_e": {"Tl": 0.57, "Sm": 1.85, "Er": 1.89, "Se": -1.22}, "mean_basin_volumes_Å3": {"Tl": 30.5, "Sm": 18.5, "Er": 15.8, "Se": 33.6}}, "structure": {"cell": {"a": 7.199, "b": 4.154, "c": 8.054, "beta": 107.31}, "sites": [["Tl", "1a", 0, 0, 0], ["Tl", "1e", 0.5, 0.5, 0], ["Sm", "1f", 0, 0.5, 0.5], ["Er", "1g", 0.5, 0, 0.5], ["Se", "2m", 0.2431, 0, 0.7088], ["Se", "2n", 0.2716, 0.5, 0.2946]], "relaxed_in": "r²SCAN+rVV10", "starting_structure": "a calculated one from the Alexandria database"}, "ground_state": {"method": "r²SCAN+rVV10", "program": "our DFT code", "energy_above_hull_meV_per_atom": 3, "magnetic_order_without_4f_moments": "none"}, "run_times": {"this_property": ["Our DFT code, r²SCAN+rVV10 single point with Bader charges (8 atoms, 168 k-points): 21 s on 4 vCPUs (AMD EPYC)."]}}